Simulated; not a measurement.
{"formula": "C9H16O4", "space_group": "P-1", "property": "electric field gradients and quadrupole couplings", "method": {"name": "r²SCAN+rVV10", "program": "dft", "known_error": "In our tests on 74 crystals, 83 quadrupole couplings of various elements lay typically 10% from the measured ones, and within 25% four times in five, though small ones can be far off."}, "notes": ["The gradients are for atoms at rest. Vzz is the tensor's principal value of largest size. A coupling is the size of eQVzz/h, for the isotope's tabulated quadrupole moment Q (Stone, IAEA, INDC(NDS)-0833, 2021). A site's number counts its element's sites in the structure's order.", "Our tests had no ²H. Where water or a CH₃, NH₃ or NH₄ group turns, a measured coupling is an average, and can be far smaller.", "The remaining notes are on the crystal's structure and ground state.", "In a crystal of molecules, the gap in r²SCAN+rVV10 was typically 35 to 45% narrower than by G₀W₀ in our tests."], "caution": "Some of these results are doubtful; see the notes after them.", "values": {"sites": {"C1": {"Vzz_1e21_V_per_m2": 1.02, "asymmetry": 0.69}, "C2": {"Vzz_1e21_V_per_m2": -0.63, "asymmetry": 0.19}, "C3": {"Vzz_1e21_V_per_m2": 5.99, "asymmetry": 0.27}, "C4": {"Vzz_1e21_V_per_m2": -0.153, "asymmetry": 0.58}, "C5": {"Vzz_1e21_V_per_m2": -0.68, "asymmetry": 0.98}, "C6": {"Vzz_1e21_V_per_m2": -0.74, "asymmetry": 0.3}, "C7": {"Vzz_1e21_V_per_m2": 1.04, "asymmetry": 0.64}, "C8": {"Vzz_1e21_V_per_m2": 0.69, "asymmetry": 0.09}, "C9": {"Vzz_1e21_V_per_m2": 4.08, "asymmetry": 0.83}, "H1": {"Vzz_1e21_V_per_m2": 2.69, "asymmetry": 0.03, "isotope": "2H", "quadrupole_coupling_size_MHz": 0.186, "highest_NQR_line_MHz": 0.141}, "H2": {"Vzz_1e21_V_per_m2": 2.7, "asymmetry": 0.03, "isotope": "2H", "quadrupole_coupling_size_MHz": 0.186, "highest_NQR_line_MHz": 0.141}, "H3": {"Vzz_1e21_V_per_m2": 2.68, "asymmetry": 0.02, "isotope": "2H", "quadrupole_coupling_size_MHz": 0.185, "highest_NQR_line_MHz": 0.14}, "H4": {"Vzz_1e21_V_per_m2": 2.72, "asymmetry": 0.03, "isotope": "2H", "quadrupole_coupling_size_MHz": 0.188, "highest_NQR_line_MHz": 0.142}, "H5": {"Vzz_1e21_V_per_m2": 3.3, "asymmetry": 0.14, "isotope": "2H", "quadrupole_coupling_size_MHz": 0.228, "highest_NQR_line_MHz": 0.179}, "H6": {"Vzz_1e21_V_per_m2": 2.63, "asymmetry": 0.01, "isotope": "2H", "quadrupole_coupling_size_MHz": 0.182, "highest_NQR_line_MHz": 0.137}, "H7": {"Vzz_1e21_V_per_m2": 2.75, "asymmetry": 0.03, "isotope": "2H", "quadrupole_coupling_size_MHz": 0.19, "highest_NQR_line_MHz": 0.144}, "H8": {"Vzz_1e21_V_per_m2": 2.7, "asymmetry": 0.02, "isotope": "2H", "quadrupole_coupling_size_MHz": 0.187, "highest_NQR_line_MHz": 0.141}, "H9": {"Vzz_1e21_V_per_m2": 2.75, "asymmetry": 0.03, "isotope": "2H", "quadrupole_coupling_size_MHz": 0.19, "highest_NQR_line_MHz": 0.144}, "H10": {"Vzz_1e21_V_per_m2": 3.48, "asymmetry": 0.13, "isotope": "2H", "quadrupole_coupling_size_MHz": 0.24, "highest_NQR_line_MHz": 0.188}, "H11": {"Vzz_1e21_V_per_m2": 2.75, "asymmetry": 0.02, "isotope": "2H", "quadrupole_coupling_size_MHz": 0.19, "highest_NQR_line_MHz": 0.144}, "H12": {"Vzz_1e21_V_per_m2": 2.7, "asymmetry": 0.03, "isotope": "2H", "quadrupole_coupling_size_MHz": 0.186, "highest_NQR_line_MHz": 0.141}, "H13": {"Vzz_1e21_V_per_m2": 2.07, "asymmetry": 0.15, "isotope": "2H", "quadrupole_coupling_size_MHz": 0.143, "highest_NQR_line_MHz": 0.113}, "H14": {"Vzz_1e21_V_per_m2": 2.75, "asymmetry": 0.04, "isotope": "2H", "quadrupole_coupling_size_MHz": 0.19, "highest_NQR_line_MHz": 0.144}, "H15": {"Vzz_1e21_V_per_m2": 2.78, "asymmetry": 0.04, "isotope": "2H", "quadrupole_coupling_size_MHz": 0.192, "highest_NQR_line_MHz": 0.146}, "H16": {"Vzz_1e21_V_per_m2": 2.72, "asymmetry": 0.04, "isotope": "2H", "quadrupole_coupling_size_MHz": 0.188, "highest_NQR_line_MHz": 0.143}, "O1": {"Vzz_1e21_V_per_m2": -17.1, "asymmetry": 0.21, "Vzz_axis": "at 88° to its shortest bond (to C)", "isotope": "17O", "quadrupole_coupling_size_MHz": 10.6, "highest_NQR_line_MHz": 3.14}, "O2": {"Vzz_1e21_V_per_m2": -13.3, "asymmetry": 0.77, "Vzz_axis": "at 86° to the line to its nearest atom, an H", "isotope": "17O", "quadrupole_coupling_size_MHz": 8.2, "highest_NQR_line_MHz": 2.25}, "O3": {"Vzz_1e21_V_per_m2": -14.3, "asymmetry": 0.18, "Vzz_axis": "at 89° to its shortest bond (to C)", "isotope": "17O", "quadrupole_coupling_size_MHz": 8.82, "highest_NQR_line_MHz": 2.63}, "O4": {"Vzz_1e21_V_per_m2": 12.4, "asymmetry": 0.14, "Vzz_axis": "at 44° to the line to its nearest atom, an H", "isotope": "17O", "quadrupole_coupling_size_MHz": 7.69, "highest_NQR_line_MHz": 2.3}}}, "structure": {"cell": {"a": 7.225, "b": 7.789, "c": 8.418, "alpha": 89.65, "beta": 106.69, "gamma": 90.89}, "sites": [["C", "2i", 0.0121, 0.2658, 0.363], ["C", "2i", 0.0795, 0.1726, 0.2301], ["C", "2i", 0.0809, 0.8366, 0.9286], ["C", "2i", 0.174, 0.8109, 0.6128], ["C", "2i", 0.2304, 0.7038, 0.4828], ["C", "2i", 0.267, 0.9108, 0.913], ["C", "2i", 0.3326, 0.8181, 0.7782], ["C", "2i", 0.4103, 0.7669, 0.4411], ["C", "2i", 0.4597, 0.6635, 0.3093], ["H", "2i", 0.0125, 0.5995, 0.6737], ["H", "2i", 0.1271, 0.2639, 0.4804], ["H", "2i", 0.1149, 0.0394, 0.269], ["H", "2i", 0.11, 0.7003, 0.3689], ["H", "2i", 0.1357, 0.3494, 0.9389], ["H", "2i", 0.1462, 0.9434, 0.5667], ["H", "2i", 0.2067, 0.235, 0.2092], ["H", "2i", 0.2405, 0.0457, 0.8767], ["H", "2i", 0.2515, 0.5711, 0.5272], ["H", "2i", 0.3083, 0.459, 0.0486], ["H", "2i", 0.3762, 0.906, 0.033], ["H", "2i", 0.3746, 0.6871, 0.819], ["H", "2i", 0.3593, 0.336, 0.8254], ["H", "2i", 0.3984, 0.901, 0.4002], ["H", "2i", 0.4614, 0.8847, 0.7643], ["H", "2i", 0.4626, 0.2382, 0.45], ["O", "2i", 0.0628, 0.7863, 0.0618], ["O", "2i", 0.2466, 0.422, 0.9344], ["O", "2i", 0.385, 0.5247, 0.2587], ["O", "2i", 0.403, 0.2624, 0.7434]], "relaxed_in": "r²SCAN+rVV10", "starting_structure": "a measured one from the Crystallography Open Database"}, "ground_state": {"method": "r²SCAN+rVV10", "program": "dft", "energy_above_hull_meV_per_atom": 95, "magnetic_order": "none"}, "notes_on_the_results": {"notes": ["By Löwdin's projections, O1's p orbital along the axis of Vzz holds 1.84 electrons, and the two across it 1.45 each on average; O2's p orbital along the axis of Vzz holds 1.94 electrons, and the two across it 1.57 each on average; O3's p orbital along the axis of Vzz holds 1.82 electrons, and the two across it 1.49 each on average. These counts move charge from anions to cations, so they compare only between sites with like neighbours, and to about 0.03 electron. In our tests such counts followed large changes of a gradient, but not always those of about 10%.", "Where the asymmetry is near 1, Vzz's sign and axis say little.", "The remaining notes are on the crystal's structure and ground state.", "Its volume ends 6% smaller than in the measured structure from which it began. The calculation leaves out thermal and zero-point expansion."]}, "run_times": {"this_property": ["r²SCAN+rVV10 single point with electric field gradients (58 atoms, 80 k-points): 12 s on 16 vCPUs (AMD EPYC).", "r²SCAN+rVV10 single point (58 atoms, 80 k-points): 27 s on 16 vCPUs (AMD EPYC).", "Together these used 10 vCPU-minutes."]}}